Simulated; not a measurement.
{"formula": "SrMg3Al2", "space_group": "C2/m", "property": "optical response and colour of a metal", "method": {"name": "r²SCAN", "program": "dft", "known_error": "In our tests on 21 metals, its reflectance near 633 nm missed the measured one by 4 percentage points in the median, but by 19 to 28 in copper, TiN and AuAl₂, and in an earlier test by 38 in VN."}, "notes": ["The spectrum is that of independent particles, without local fields or spin–orbit coupling. The free electrons' damping isn't calculated, but taken as 0.1 eV. The transitions between bands are smeared by 0.1 eV, and their lifetimes, which would smooth peaks and dips, are left out.", "A reflectance is a flat surface's at normal incidence, and the colour is that of its mirror reflection in daylight. They and ε are means over polarisations. The film is free-standing and has that mean ε, and the sunlight is AM1.5G. The sphere is far smaller than the wavelength, and a value for a range is a mean over photon energy.", "The lowest plasmon is taken as the first energy at which ε₁ rises through zero with an ε₂ under 2, or under 5 if that zero is sharp. The strongest peak of energy loss can lie far higher. Over 8 eV ε₁ often grazes zero, so the plasmon can be many eV wide, and another zero could have counted. Its energy hasn't been tested against measurement."], "values": {"unscreened_plasma_energy_of_free_electrons_eV": 3.82, "least_unscreened_plasma_energy_over_polarisations_eV": 2.87, "polarisation_of_plasmon_and_onset": "in the direction in which the crystal conducts best", "lowest_plasmon_eV": 11.23, "interband_onset_eV": null, "reflectance_percent": {"450 nm": 68, "550 nm": 63, "633 nm": 62, "650 nm": 62}, "permittivity_at_633_nm": {"ε1": -5.7, "ε2": 24}, "interband_ε2": {"0.5 eV": 54, "0.75 eV": 40, "1 eV": 35, "1.25 eV": 32, "1.5 eV": 28, "2 eV": 24, "3 eV": 11, "5 eV": 2.2}, "plasmonic_quality_−ε1/ε2_at_633_nm": 0.23, "colour_CIELAB": {"L*": 84, "a*": 1, "b*": -4, "C*": 4}, "sunlight_absorbed_by_an_opaque_piece_percent": 35, "daylight_through_a_10_nm_film_percent": 19, "width_of_hyperbolic_range_eV": 0.0, "absorption_of_a_small_sphere_in_water_um2_per_um3": {"400 to 700 nm": 13, "700 to 1350 nm": 4.7}, "mean_interband_ε2_from_800_to_2500_nm": 37}, "structure": {"cell": {"a": 16.724, "b": 4.631, "c": 8.763, "beta": 115.21}, "sites": [["Sr", "4i", 0.1506, 0, 0.0694], ["Mg", "4i", 0.0379, 0, 0.3634], ["Mg", "4i", 0.3177, 0, 0.5462], ["Mg", "4i", 0.4049, 0, 0.3113], ["Al", "4i", 0.1901, 0, 0.689], ["Al", "4i", 0.4795, 0, 0.8432]], "relaxed_in": "r²SCAN", "starting_structure": "a calculated one from the Alexandria database"}, "ground_state": {"method": "r²SCAN", "program": "dft", "energy_above_hull_meV_per_atom": 48, "magnetic_order": "none"}, "notes_on_the_results": {"notes": ["The free electrons' plasma energy is 3.82 eV (4.5 along b, 3.9 at 8° from a and 2.9 nearly perpendicular to the ab plane). The plasmon is given for light polarised in the direction in which the crystal conducts best. That polarisation's ε₁ first rises through zero at 1.10 eV, but with an ε₂ of 22 that is too damped to count as a plasmon. The lowest zero that is sharp, or has little loss, is the plasmon at 11.23 eV.", "For light polarised in the direction in which the crystal conducts best, the ε₂ of the transitions between bands is already over 1 at 0.3 eV, the lowest energy that is looked at, so no onset is given. A clear window, in which it stays under 1 just above the plasmon, is looked for only where the plasmon lies under 5 eV.", "At 633 nm, depending on the polarisation, the reflectance runs from 60 to 63%, a contrast of 3 points.", "The absorption of a small sphere of it in water has no strong, clear peak between 0.5 and 5 eV, but rises to 233 μm² per μm³ by 5 eV. The sphere's plasmon needs ε₁ near −3.5 and a small ε₂.", "From 0.49 eV to 1.93 eV, ε₁ is negative for one polarisation and positive for another. But to count as hyperbolic it has to be larger in size than ε₂ in both, and no such range is 0.05 eV wide. Within that stretch it comes nearest at 0.68 eV, where ε is −36 + 40i along b and 12 + 45i at 51° from c."]}, "run_times": {"this_property": ["r²SCAN single point with independent-particle optics (12 atoms, 200 k-points, 100-point k-mesh for the optics, 143 bands, k·p interpolation between the k-points): 38 s on 16 vCPUs (AMD EPYC)."]}}